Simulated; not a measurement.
{"subject": "3C-SiC with Al on 6.25% of the Si sites (3.0×10²¹ cm⁻³)", "series": ["Dopants on 6.25% of the Si sites of 3C-SiC (3.0×10²¹ cm⁻³)", "Al on Si in 3C-SiC"], "host": {"name": "3C-SiC", "space_group": "F-43m", "conventional_vectors_ang": {"a": [4.357, 0.0, 0.0], "b": [0.0, 0.0, 4.357], "c": [0.0, -4.357, 0.0]}, "about": "Its lattice was relaxed beforehand in our DFT code, with r²SCAN.", "conduction_edge_at": "X", "valence_edge_at": "Γ"}, "cell": {"about": "One neutral dopant in a periodic cell with the undoped lattice, so the dopants form an ordered array, all of them substitutional, with no pairs, clusters or compensating defects. It doesn't show whether so much can be dissolved, or how much of it would be active in a real sample. In particular, one neutral dopant can't form a negative DX centre by taking another's electron.", "formula": "Si15C16Al", "nearest_dopants_apart_ang": 7.5, "vectors_ang": [[-4.357, 4.357, 4.357], [4.357, -4.357, 4.357], [4.357, 4.357, -4.357]]}, "structure": {"method": "r²SCAN in VASP 6.6.1 (our patched build), on a k-mesh of 4×4×4, shifted off Γ, with our own optimiser. PBEsol first relaxed 6 starts with no symmetry in a cell of 64 atoms: the dopant on its site, with its neighbours moved out or in, with a bond broken in either of two ways, and shaken. r²SCAN then relaxed the lowest few there, each with the symmetry that it nearly had, and the best once more with no symmetry and a bond stretched. The lowest, and up to three others that might be lower at this concentration, were then relaxed in this cell. A form with less symmetry is taken only if it's lower by about 0.03 eV. In r²SCAN, a dopant whose valence differs from the replaced atom's began with a moment, and unless one is given lost it, or was lower without it. A hybrid's own relaxation, which wasn't run, might trap a carrier that this leaves free.", "site": "Si site, beside 4 C", "point_group": "-43m", "keeps_the_site's_symmetry": true, "dopant's_move_ang": 0.0, "bonds_ang": ["C 1.975", "C 1.975", "C 1.975", "C 1.975"], "the_replaced_atom's_bonds_ang": ["C 1.887", "C 1.887", "C 1.887", "C 1.887"], "atoms_near_the_dopant_ang": ["Al 0.000 0.000 0.000", "C 1.141 -1.141 -1.141", "C -1.140 -1.140 1.140", "C -1.140 1.140 -1.140", "C 1.140 1.140 1.140", "Si -0.008 -2.181 2.181", "Si -0.008 2.181 -2.181", "Si -2.181 -0.008 2.181", "Si 2.180 2.180 0.008", "Si 2.180 0.008 2.180", "Si -2.181 2.181 -0.008", "Si 0.008 2.181 2.181", "Si 0.008 -2.181 -2.181", "Si 2.181 -0.008 -2.181", "Si 2.181 -2.181 -0.008", "Si -2.181 0.008 -2.181", "Si -2.181 -2.181 0.008", "C 1.081 -3.266 1.081", "C -3.266 -1.081 -1.081", "C 1.081 1.081 -3.266", "C 3.266 1.081 -1.081", "C 3.266 -1.081 1.081", "C 1.081 3.266 -1.081", "C 1.081 -1.081 3.266", "C -3.266 1.081 1.081", "C -1.081 3.266 1.081", "C -1.081 1.081 3.266", "C -1.081 -1.081 -3.266", "C -1.081 -3.266 -1.081"]}, "lattice_strain": {"method": "r²SCAN in VASP 6.6.1 (our patched build): the doped cell's stress, less the undoped cell's and corrected for the plane waves' cutoff and the forces left on its atoms, over the host's stiffness. This is the strain that would free the cell, to first order, averaged over the dopant's orientations. It includes the free carriers' own effect. The bands below are at the undoped lattice, and the gap's further change is the undoped host's under this strain, in r²SCAN.", "known_error": "Against measured lattices, for 17 dopants in Si, Ge, diamond, GaAs, GaSb and two oxides, the median error in the strain over the dopants' density was 0.25 Å³, or 9%, with every sign right, which passed our check. In those oxides, Nb's in SrTiO₃ was 1% too large, and Sn's in In₂O₃ 37% too small. It has no layered host.", "mean_linear_strain_percent": 0.35, "linear_strain_over_the_dopants'_density_ang3": 1.16, "gap's_further_change_eV": 0.007}, "bands": {"method": "Each method is a self-consistent run in VASP 6.6.1 (our patched build) on the structure above, with a Gaussian smearing of 0.08 eV and no spin–orbit coupling. Our own script unfolds its orbitals by projecting them on the host's Bloch states. A doped cell's band edge is where most of the weight of the host's edge state has gone, so the dopant's own states may lie in the gap beyond it. Where the dopant splits degenerate states, an edge or valley is the mean of those that fold onto one k-point of the cell. Changes are from the same cell with no dopant, and an edge's own shift is against the mean potential at the cores of the host's atoms beyond the dopant's neighbours. A share on an atom is that of the weight within all the atoms' spheres. Carriers count as free where over half of their orbital (or 35%, if that gives a whole number of them) lies on the host's few states nearest the edge, or nearly all on its nearest dozen, and the edge itself holds some. Two filled orbitals that share one such state evenly count as one. The plane waves reach 430 eV, with the PAW files Al_GW, C_GW and Si_GW. The undoped host's Fermi surface for that many carriers comes from fine k-meshes of its primitive cell, in the same method, at 0 K, and gives the rigid bands' values. The unfolded band's shift and slope at 4 pairs of k-points then give the values with the dopant, and those with the same carriers in a uniform background in its place. Those points lie away from the array's Bragg planes, on HSE06's surface for the nearest of 0.5, 1, 2 or 3 carriers in the cell. An ordered array also slows an orbital just by mixing in the host's states that it folds nearby, as a random alloy wouldn't. So the slope is divided by that which the same mixture of up to 14 of the nearest would have in the rigid bands. The Fermi level and the edges keep the array's repulsion between those states, except among nearly level ones, whose mean is taken. The optical mass is ne²/ε₀ωp², with ωp unscreened, so a measured plasma edge lies lower by about √ε∞. It has no enhancement by phonons. None of these functionals has the carriers' dynamical screening, which narrows a real doped crystal's gap, and only the hybrid has part of their exchange. The array folds host states near the valence edge onto each other, and the dopant's self-consistent potential mixes them. The scattering potential is the root-mean-square matrix element between those that first become nearly level, about 0.17 eV from the edge and 1.02 Å⁻¹ apart, times the cell's volume. Where a second band is nearly level at the same wavevector, the mean includes the element with it too, which may be zero by symmetry. In the Born approximation the rate of scattering between them goes as its square. It isn't a mobility, and says nothing of scattering between other states. It's left out where the dopant mixes them strongly with further levels.", "known_error": "The masses missed our check against measured plasma energies: for 10 pairs of host and dopant, HSE06's median error was 32%, and the meta-GGAs' 19 to 34%. In HSE06, Mo in In₂O₃ got no mass, and counts as a miss. P in Ge was within 1%, Sn in In₂O₃ about 10% too light, C in GaAs 45% too heavy, and Nb in SrTiO₃ 65% too light. Two labs' masses for Al in ZnO themselves differ by a factor of 1.8. The rise of the absorption edge, or of the Fermi level over the valence edge, missed our check: for 10 donors in oxides and GaN, HSE06's was always above the measured one, by a median of 0.24 eV, or 82%, and the meta-GGAs' by 0.23 to 0.29 eV. It had the right order in 39 of the 41 pairs of one lab's samples that differ by over 0.05 eV. The gap's narrowing by carriers missed our check: for Si in β-Ga₂O₃ and Zn in GaAs, HSE06 gave only about 12% of that inferred from measurements, and the meta-GGAs about 5%. In our tests on F in ZnO and Al in Si, a cutoff of 620 eV with finer grids moved the meta-GGAs' change of gap, Fermi level and mass by at most 1%. For Al in 54 atoms of Si, a finer k-mesh moved HSE06's by 3%, 1% and under 1%. The array's shape matters. For 147 dopants in two shapes of cell, scaled to one concentration, r²SCAN's change of gap differed by a median of 0.012 eV (28% of it), and for one in ten by over 0.04 eV, or more than its own size. Between two shapes of cell, for 120 donors and acceptors in r²SCAN, the dopant's effect on the Fermi level differed by a median of 0.006 eV (2% of its depth), and for one in ten by over 0.04 eV (9%). Its effect on the mass differed by under 4% of the mass for nine in ten.", "HSE06, a screened hybrid": {"k_mesh": "3×3×3, through Γ", "spin": "It was run without spin.", "outcome": "Each dopant gives 1 free hole to the host's valence band, or 3.0×10²¹ cm⁻³.", "undoped_gap_eV": 2.223, "gap_change_eV": -0.098, "conduction_edge": {"shift_eV": 0.139, "weight_kept_percent": 99, "on_the_dopant_percent": 3.3}, "valence_edge": {"shift_eV": 0.236, "weight_kept_percent": 92, "on_the_dopant_percent": 3.2}, "free_holes": {"with_the_dopant": {"fermi_level_below_the_valence_edge_eV": 0.239, "fermi_level_below_the_conduction_edge_eV": 2.365, "optical_mass_in_electron_masses": 0.722, "unscreened_plasma_energy_eV": 2.4}, "undoped_in_a_uniform_background": {"gap_change_eV": -0.011, "fermi_level_below_the_valence_edge_eV": 0.294, "optical_mass_in_electron_masses": 0.686, "unscreened_plasma_energy_eV": 2.46}, "undoped_with_rigid_bands": {"fermi_level_below_the_valence_edge_eV": 0.271, "optical_mass_in_electron_masses": 0.701, "unscreened_plasma_energy_eV": 2.44, "states_at_the_fermi_level_per_eV_cm3": 1.5e+22}}, "band_at_the_fermi_surface": {"slope_over_the_undoped_band's": 0.97, "at_each_pair_of_k_points": [1.02, 0.99, 0.96, 0.95], "with_only_the_seven_nearest_put_down_to_the_array": 0.95, "with_the_array's_own_slowing": 0.91, "weight_kept_percent": 78, "on_the_dopant_percent": 4.3, "mostly_in_its_shell": "p", "on_the_replaced_atom_when_undoped_percent": 1.8}, "scattering_potential_for_holes_eV_ang3": 50.0}, "r²SCAN, a meta-GGA": {"k_mesh": "6×6×6, shifted off Γ", "spin": "It was run without spin.", "outcome": "Each dopant gives 1 free hole to the host's valence band, or 3.0×10²¹ cm⁻³.", "undoped_gap_eV": 1.72, "gap_change_eV": 0.0, "conduction_edge": {"shift_eV": 0.136, "weight_kept_percent": 99, "on_the_dopant_percent": 3.3}, "valence_edge": {"shift_eV": 0.136, "weight_kept_percent": 93, "on_the_dopant_percent": 3.1}, "free_holes": {"with_the_dopant": {"fermi_level_below_the_valence_edge_eV": 0.214, "fermi_level_below_the_conduction_edge_eV": 1.934, "optical_mass_in_electron_masses": 0.778, "unscreened_plasma_energy_eV": 2.31}, "undoped_in_a_uniform_background": {"gap_change_eV": 0.077, "fermi_level_below_the_valence_edge_eV": 0.261, "optical_mass_in_electron_masses": 0.735, "unscreened_plasma_energy_eV": 2.38}, "undoped_with_rigid_bands": {"fermi_level_below_the_valence_edge_eV": 0.263, "optical_mass_in_electron_masses": 0.728, "unscreened_plasma_energy_eV": 2.39, "states_at_the_fermi_level_per_eV_cm3": 1.6e+22}, "rigid_bands'_change_with_spin_orbit_coupling": {"fermi_level's_depth_eV": 0.005, "optical_mass_percent": 0}}, "band_at_the_fermi_surface": {"slope_over_the_undoped_band's": 0.94, "at_each_pair_of_k_points": [0.98, 0.95, 0.93, 0.91], "with_only_the_seven_nearest_put_down_to_the_array": 0.92, "with_the_array's_own_slowing": 0.88, "weight_kept_percent": 79, "on_the_dopant_percent": 4.2, "mostly_in_its_shell": "p", "on_the_replaced_atom_when_undoped_percent": 1.7}, "scattering_potential_for_holes_eV_ang3": 41.0}, "TASK, a meta-GGA made for band gaps": {"k_mesh": "6×6×6, shifted off Γ", "spin": "It was run without spin.", "outcome": "Each dopant gives 1 free hole to the host's valence band, or 3.0×10²¹ cm⁻³.", "undoped_gap_eV": 1.99, "gap_change_eV": 0.006, "conduction_edge": {"shift_eV": 0.14, "weight_kept_percent": 99, "on_the_dopant_percent": 3.0}, "valence_edge": {"shift_eV": 0.134, "weight_kept_percent": 93, "on_the_dopant_percent": 2.8}, "free_holes": {"with_the_dopant": {"fermi_level_below_the_valence_edge_eV": 0.224, "fermi_level_below_the_conduction_edge_eV": 2.22, "optical_mass_in_electron_masses": 0.74, "unscreened_plasma_energy_eV": 2.37}, "undoped_in_a_uniform_background": {"gap_change_eV": 0.082, "fermi_level_below_the_valence_edge_eV": 0.273, "optical_mass_in_electron_masses": 0.698, "unscreened_plasma_energy_eV": 2.44}, "undoped_with_rigid_bands": {"fermi_level_below_the_valence_edge_eV": 0.274, "optical_mass_in_electron_masses": 0.692, "unscreened_plasma_energy_eV": 2.45, "states_at_the_fermi_level_per_eV_cm3": 1.5e+22}}, "band_at_the_fermi_surface": {"slope_over_the_undoped_band's": 0.94, "at_each_pair_of_k_points": [0.97, 0.95, 0.93, 0.91], "with_only_the_seven_nearest_put_down_to_the_array": 0.92, "with_the_array's_own_slowing": 0.88, "weight_kept_percent": 80, "on_the_dopant_percent": 3.9, "mostly_in_its_shell": "p", "on_the_replaced_atom_when_undoped_percent": 1.7}, "scattering_potential_for_holes_eV_ang3": 41.0}, "LAK, a meta-GGA made for gaps and bonding": {"k_mesh": "6×6×6, shifted off Γ", "spin": "It was run without spin.", "outcome": "Each dopant gives 1 free hole to the host's valence band, or 3.0×10²¹ cm⁻³.", "undoped_gap_eV": 2.134, "gap_change_eV": -0.014, "conduction_edge": {"shift_eV": 0.13, "weight_kept_percent": 99, "on_the_dopant_percent": 3.3}, "valence_edge": {"shift_eV": 0.143, "weight_kept_percent": 93, "on_the_dopant_percent": 3.2}, "free_holes": {"with_the_dopant": {"fermi_level_below_the_valence_edge_eV": 0.216, "fermi_level_below_the_conduction_edge_eV": 2.336, "optical_mass_in_electron_masses": 0.783, "unscreened_plasma_energy_eV": 2.31}, "undoped_in_a_uniform_background": {"gap_change_eV": 0.082, "fermi_level_below_the_valence_edge_eV": 0.265, "optical_mass_in_electron_masses": 0.737, "unscreened_plasma_energy_eV": 2.38}, "undoped_with_rigid_bands": {"fermi_level_below_the_valence_edge_eV": 0.267, "optical_mass_in_electron_masses": 0.73, "unscreened_plasma_energy_eV": 2.39, "states_at_the_fermi_level_per_eV_cm3": 1.6e+22}}, "band_at_the_fermi_surface": {"slope_over_the_undoped_band's": 0.93, "at_each_pair_of_k_points": [0.97, 0.95, 0.92, 0.91], "with_only_the_seven_nearest_put_down_to_the_array": 0.92, "with_the_array's_own_slowing": 0.87, "weight_kept_percent": 79, "on_the_dopant_percent": 4.4, "mostly_in_its_shell": "p", "on_the_replaced_atom_when_undoped_percent": 1.8}, "scattering_potential_for_holes_eV_ang3": 42.0}, "agreement": "The methods agree on the number of free carriers. At the undoped lattice the gap narrows in HSE06 and LAK, and changes by no more than 0.01 eV in r²SCAN and TASK. Against the rigid bands', the optical mass changes by no more than 8% in HSE06, r²SCAN, TASK and LAK."}, "run_times": ["PBEsol relaxation of a doped cell in VASP, 6 runs (64 atoms): 125 to 283 s each on 8 vCPUs (AMD EPYC).", "r²SCAN relaxation of a doped cell in VASP (64 atoms): 523 s on 16 vCPUs (Intel Xeon).", "r²SCAN relaxation of a doped cell in VASP (64 atoms): 1,295 s on 32 vCPUs (AMD EPYC).", "r²SCAN relaxation of a doped cell in VASP (32 atoms): 325 s on 8 vCPUs (Intel Xeon).", "r²SCAN bands of the doped cell in VASP (32 atoms): 253 s on 8 vCPUs (Intel Xeon).", "r²SCAN stress of the doped cell in VASP (32 atoms): 279 s on 8 vCPUs (AMD EPYC).", "r²SCAN stress of the undoped cell in VASP (32 atoms): 257 s on 8 vCPUs (AMD EPYC).", "r²SCAN bands of the undoped cell in VASP (32 atoms): 276 s on 8 vCPUs (AMD EPYC).", "r²SCAN bands of the undoped cell with carriers in a uniform background in VASP (32 atoms): 284 s on 8 vCPUs (AMD EPYC).", "TASK bands of the doped cell in VASP (32 atoms): 318 s on 8 vCPUs (AMD EPYC).", "TASK bands of the undoped cell in VASP (32 atoms): 304 s on 8 vCPUs (AMD EPYC).", "TASK bands of the undoped cell with carriers in a uniform background in VASP (32 atoms): 198 s on 8 vCPUs (AMD EPYC).", "LAK bands of the doped cell in VASP (32 atoms): 284 s on 8 vCPUs (AMD EPYC).", "LAK bands of the undoped cell in VASP (32 atoms): 337 s on 8 vCPUs (AMD EPYC).", "LAK bands of the undoped cell with carriers in a uniform background in VASP (32 atoms): 338 s on 8 vCPUs (AMD EPYC).", "HSE06 bands of the doped cell in VASP (32 atoms): 744 s on 32 vCPUs (Intel Xeon).", "HSE06 bands of the undoped cell in VASP (32 atoms): 703 s on 32 vCPUs (AMD EPYC).", "HSE06 bands of the undoped cell with carriers in a uniform background in VASP (32 atoms): 733 s on 32 vCPUs (AMD EPYC)."]}